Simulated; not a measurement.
{"formula": "V5Ir", "space_group": "Cmmm", "property": "a calculation that gave no result", "of": {"calculation": "a search for hops corrected by DFT", "settings": {"ion": "V", "by": "interstitial", "directions": 3}}, "method": {"name": "a search for hops corrected by DFT, for the crystal as relaxed in r²SCAN", "program": "UPET 0.3.1, and the DFT code"}, "structure": {"cell": {"a": 4.297, "b": 12.512, "c": 2.956}, "sites": [["V", "2a", 0, 0, 0], ["V", "4i", 0, 0.3294, 0], ["V", "4j", 0, 0.1658, 0.5], ["Ir", "2c", 0.5, 0, 0.5]], "relaxed_in": "r²SCAN", "starting_structure": "a calculated one from the Alexandria database"}, "ground_state": {"method": "r²SCAN", "program": "dft", "energy_above_hull_meV_per_atom": 40, "magnetic_order": "none"}, "notes_on_the_results": {"notes": ["No barrier is given for interstitial V in all three directions, since DFT didn't settle the saddle in 10 steps from the learned potential's structure. The search ran in the learned potential PET-MAD, in a supercell of 54 atoms that repeats every 8.9 Å, with the crystal's lattice held. The interstitial is neutral, since the crystal is a metal. As the potential relaxes it in this supercell, without DFT, the interstitial can rest in several forms. Form A is a pair of V atoms 1.94 Å apart that share one V3 site. Form B, which is 0.12 eV higher, is a pair of V atoms 2.15 Å apart that share one V2 site. Form C, which is 0.31 eV higher, is a pair of V atoms 1.93 Å apart that share one V2 site. Form D, which is 0.72 eV higher, is a pair of V atoms 1.99 Å apart that share one V2 site. Form E, which is 0.79 eV higher, is a pair of V atoms 1.91 Å apart that share one V3 site. Form F, which is 0.82 eV higher, is a pair of V atoms 2.10 Å apart that share one V1 site. Form G is 0.97 eV higher and H is 0.97 eV higher. In r²SCAN, form A is the lowest, and form F is 0.42 eV higher and form E is 0.60 eV higher. Energies are counted from the interstitial's lowest form, and the potential's values, in the same supercell, are in brackets. Those values, all of the potential's other figures below and the lengths of the hops come from structures that the potential relaxed and DFT didn't. The interstitial's hops calculated in r²SCAN are one from form B to form E, in which 3 atoms move together, by 1.57, 1.04 and 0.94 Å, with its saddle at 0.75 eV (0.92); one from form F to form E, in which 3 atoms move together, by 1.03, 0.89 and 0.86 Å, at 2.04 eV (0.89). DFT's steps broke off before they had settled the saddle at 2.04 eV and the saddle at 0.75 eV, so each of those energies is only the last step's, and is no result. The potential's own energies, on structures that it relaxed and DFT didn't, give 0.90 eV in this supercell. DFT has no energy for the saddle that limits the path, so none of its figures counts as a value. In the supercell the potential has 0.15 eV for the saddle that limits its own easiest path, and on the same structures, with no atom moved, a second potential, PET-OMat, has 0.01 eV."]}, "run_times": {"this_calculation": ["The learned potential PET-MAD, relaxations and nudged elastic bands for an interstitial's hops, then single points of the smaller cell in PET-OMat (55 atoms, at least 22 paths, minima and saddles relaxed again with 325 atoms): 39 min on 16 vCPUs (Intel Xeon).", "The learned potential PET-MAD, finite-difference Hessian to precondition DFT's steps, 5 runs (55 atoms): 38 to 58 s each on 4 vCPUs (AMD EPYC), summing to 4.4 min.", "r²SCAN single point, 32 runs (55 atoms, 96 k-points): 53 s to 5.0 min each on 16 vCPUs, summing to 62 min.", "Together these used 27 vCPU-hours."]}}